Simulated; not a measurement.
{"formula": "MnSc2SnO6", "space_group": "R3", "property": "electronic permittivity and Born charges", "method": {"name": "HSE06 perturbation theory, with the ions held, on the structure from r²SCAN+U (U = 1.7 eV on Mn), in its magnetic order and averaged over that order's domains", "program": "dft", "known_error": "In our tests of HSE06 on 15 magnetic insulators, beside four in which it gave no value or didn't finish, the electronic permittivity was typically 6% from the measured one, and no crystal's mean error was much over 10%, except in two compounds of Eu, whose values were 20 and 51% too high."}, "notes": ["The indices and the reflectance, at normal incidence, hold well below the gap and above the vibrations, and the polarisability is by Clausius and Mossotti's relation. A single permittivity is a mean over directions, and the single index and the reflectance follow from the mean electronic permittivity. The principal indices are listed lowest first, and the birefringence is their spread.", "Tensors have x along a and y in the plane of a and b, and a Born tensor is that of the atom at its site's listed position, with a row for each direction of the field. An element's sites are numbered in the structure's order.", "The structure's stability wasn't tested in HSE06.", "The values leave out spin–orbit coupling.", "The remaining notes are on the crystal's structure and ground state.", "In our tests on oxides of divalent Mn or Ni, the gap in r²SCAN with a U was mostly too narrow, by up to 1.8 eV.", "r²SCAN+U can choose the wrong magnetic order, or give one to a crystal that really has none."], "structure": {"cell": {"a": 5.352, "c": 14.373}, "sites": [["Mn", "3a", 0, 0, 0], ["Sc", "3a", 0, 0, 0.2164], ["Sc", "3a", 0, 0, 0.7188], ["Sn", "3a", 0, 0, 0.5111], ["O", "9b", 0.0044, 0.3122, 0.1152], ["O", "9b", 0.0486, 0.6811, 0.2781]], "relaxed_in": "r²SCAN+U (U = 1.7 eV on Mn)", "starting_structure": "a calculated one from the Alexandria database"}, "values": {"electronic_permittivity": 4.02, "refractive_index": 2.01, "principal_refractive_indices": [1.974, 2.022, 2.022], "birefringence": 0.049, "reflectance_below_the_gap": 0.112, "electronic_polarisability_Å3_per_formula_unit": 14.2, "electronic_permittivity_tensor": [[4.09, 0, 0], [0, 4.09, 0], [0, 0, 3.9]], "born_charges_e": [{"site": "Mn", "mean": 2.41, "tensor": [[2.46, 0.09, 0], [-0.09, 2.46, 0], [0, 0, 2.31]]}, {"site": "Sc1", "mean": 3.79, "tensor": [[4.04, -0.12, 0], [0.12, 4.04, 0], [0, 0, 3.29]]}, {"site": "Sc2", "mean": 3.9, "tensor": [[3.84, -0.05, 0], [0.05, 3.84, 0], [0, 0, 4.02]]}, {"site": "Sn", "mean": 4.05, "tensor": [[4.11, 0.03, 0], [-0.03, 4.11, 0], [0, 0, 3.94]]}, {"site": "O1", "mean": -2.36, "tensor": [[-2.49, 0.07, -0.63], [0, -2.36, -0.13], [-0.76, -0.2, -2.24]]}, {"site": "O2", "mean": -2.36, "tensor": [[-2.59, 0.27, -0.18], [0.3, -2.2, 0.47], [-0.15, 0.52, -2.28]]}]}, "ground_state": {"method": "r²SCAN+U", "program": "dft", "energy_above_hull_meV_per_atom": 35, "magnetic_order": "antiferromagnetic"}, "run_times": {"this_property": ["HSE06 single point (20 atoms, 18 k-points, spin-polarised): 52 s on 16 vCPUs (Intel Xeon).", "HSE06 DFPT permittivity and Born charges with their ground state (20 atoms, 18 k-points, further k-points of its own for the field's response, spin-polarised): 10 min on 32 vCPUs (Intel Xeon).", "Together these used 5.6 vCPU-hours."]}}